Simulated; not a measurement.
{"molecule": "NbFCl2", "what": "The cross section and rate for the ionisation of dichlorofluoroniobium by electrons, with its polarisability, in the gas", "formula": "Cl2FNb", "about": "Each species is calculated as one molecule in vacuum, in its lowest form found. Molecules are chosen to fill series, and some have never been made.", "series": ["The ions of MFCl2, in the gas", "The ions of NbFₙCl2, in the gas", "The ions of NbF₃₋ₙClₙ, in the gas", "The ions of NbFClₙ, in the gas"], "method": {"structure": "The lowest form found of the neutral, a triplet, from starts that the learned potential OrbMol-v2 proposed. It was relaxed in ωB97X-D3(BJ), in PySCF.", "cross_section": "The binary-encounter-Bethe (BEB) model of Kim and Rudd (Phys. Rev. A 50, 3954), a formula with no fitted constant, on the binding and kinetic energies of Hartree–Fock orbitals from PySCF 2.15.1. Those are in def2-TZVP. The level with the largest share (91%) of the orbital that ωB97X-D3(BJ)'s ion lacks is moved to ωB97M-V's vertical ionisation energy, as is any that lies above that, and the others keep Hartree–Fock's energies, which are often too deep. The rates depend strongly on those levels, so they're rougher than the peak. It's the total over all the ions that a collision gives, but leaves out excitation followed by autoionisation. Orbitals of like energies are listed together. Atoms beyond Ne have that basis uncontracted, and SBKJC core potentials, after Huo and Kim (Chem. Phys. Lett. 319, 576). Ionisation from those cores is left out.", "on_G₀W₀'s_levels": "The same sum, on ωB97X-D3(BJ)'s orbitals in that basis, with their binding energies from PySCF's G₀W₀ (density-fitted, by analytic continuation), and with no level moved. Each estimates a band of the photoelectron spectrum, without spin–orbit coupling, though beyond about 20 eV a real band often breaks up into satellites. Levels that DFT puts deeper than 40 eV only keep DFT's energies, and are marked so. A level's make-up is Löwdin's, in the free atoms' orbitals. Each spin has levels of its own, which only roughly stand for the ion's multiplets.", "dipole_and_polarisability": "ωB97M-V without its VV10 term, in PySCF, with all electrons in x2c-TZVPPall and diffuse functions. The polarisability is the electronic part alone, from the dipole in small static fields."}, "checks_against_measurements": ["On 1 measured peak cross section of a transition metal's compound, BEB on Hartree–Fock's levels is off by 0.30 Å² (2.0%), but that is too few to judge. BEB on G₀W₀'s levels is off by 9.7%.", "The rates, and the cross sections away from the peak, aren't checked.", "On 23 measured first photoelectron bands of transition metals' compounds (mostly closed shells), G₀W₀ is off by a mean of 0.25 eV (2.6%) and at most 0.7 eV, which passes the limit of 5% that was set beforehand. Their deeper levels aren't checked.", "On 16 measured polarisabilities (of hydrides, halides, three metallocenes and OsO4), ωB97M-V is off by a mean of 0.31 Å³ (3.6%), which passes the limit of 6% that was set beforehand, as do its trends. It had no case like this one, so this counts as unchecked."], "vertical_ionisation_energy_eV": {"ωB97M-V": 8.52, "PBE0-D3(BJ)": 8.45, "r²SCAN-D4": 8.23, "B2GP-PLYP-D3(BJ)": 8.32, "CCSD(T)": 8.38}, "Hartree–Fock_orbitals_[binding_eV,kinetic_eV,electrons]": [[10.3, 43.8, 1, "moved to the ionisation energy"], [10.8, 39.7, 1], [12.7, 23.2, 2], [13.0, 22.4, 2], [13.4, 22.9, 3], [14.2, 29.3, 3], [14.4, 26.3, 2], [18.3, 79.0, 4], [19.1, 82.3, 2], [29.3, 15.9, 4], [42.0, 102.4, 2], [45.4, 46.8, 1], [46.5, 45.0, 1], [48.8, 51.2, 1], [50.0, 46.4, 3], [76.4, 31.1, 1], [78.8, 30.7, 1], [715.9, 1013.4, 2]], "BEB_cross_section_Å²": {"10 eV": 0.119, "12 eV": 0.334, "15 eV": 1.36, "20 eV": 3.91, "30 eV": 7.4, "50 eV": 10.3, "70 eV": 11.0, "100 eV": 10.8, "200 eV": 8.73, "500 eV": 5.22, "1000 eV": 3.19}, "its_peak": {"eV": 78, "Å²": 11.0}, "BEB_rate_coefficient_for_Maxwellian_electrons_m³_per_s": {"kT = 2 eV": {"value": 2.5e-16, "with_the_methods'_highest_and_lowest_ionisation_energies": [2.5e-16, 2.7e-16]}, "kT = 3 eV": {"value": 2e-15, "with_the_methods'_highest_and_lowest_ionisation_energies": [2e-15, 2.1e-15]}, "kT = 5 eV": {"value": 1.4e-14, "with_the_methods'_highest_and_lowest_ionisation_energies": [1.4e-14, 1.4e-14]}, "kT = 10 eV": {"value": 7.4e-14, "with_the_methods'_highest_and_lowest_ionisation_energies": [7.4e-14, 7.5e-14]}}, "on_G₀W₀'s_levels": {"G₀W₀_levels_[binding_eV,kinetic_eV,electrons,make-up]": [[8.4, 46.1, 1, "67% Nb 4d, 30% Cl 3p"], [9.1, 38.5, 1, "73% Nb 4d"], [12.1, 23.5, 3, "97% Cl 3p"], [12.4, 23.0, 2, "91% Cl 3p"], [12.7, 25.3, 3, "83% Cl 3p"], [13.2, 32.4, 2, "79% Cl 3p"], [13.5, 26.1, 2, "82% Cl 3p"], [16.1, 78.3, 4, "88% F 2p"], [16.7, 82.4, 2, "84% F 2p"], [24.7, 16.0, 4, "91% Cl 3s"], [36.2, 107.2, 2, "86% F 2s"], [42.0, 45.6, 2, "99% Nb 4p", "DFT's"], [44.0, 46.0, 4, "95% Nb 4p", "DFT's"], [68.5, 31.1, 2, "98% Nb 4s", "DFT's"], [674.5, 1012.9, 2, "100% F 1s", "DFT's"]], "BEB_cross_section_Å²": {"10 eV": 0.194, "12 eV": 0.503, "15 eV": 2.12, "20 eV": 5.11, "30 eV": 9.03, "50 eV": 12.1, "70 eV": 12.7, "100 eV": 12.4, "200 eV": 9.91, "500 eV": 5.86, "1000 eV": 3.57}, "its_peak": {"eV": 74, "Å²": 12.8}, "BEB_rate_coefficient_for_Maxwellian_electrons_m³_per_s": {"kT = 2 eV": 3.7e-16, "kT = 3 eV": 2.9e-15, "kT = 5 eV": 1.8e-14, "kT = 10 eV": 9.2e-14}, "agreement": "Its first level, at 8.42 eV, is 1% below ωB97M-V's vertical ionisation energy. Its peak is 16% above that on Hartree–Fock's levels, and its rate at kT = 3 eV is 43% above theirs."}, "in_ωB97M-V": {"dipole_moment_D": 1.02, "mean_polarisability_Å³": 10.5}, "atoms_in_ωB97X-D3(BJ)_Å": "Nb 0.000 0.000 0.000; F 0.423 -1.796 0.073; Cl -2.025 0.819 -0.694; Cl 1.433 1.698 0.562", "run_times": ["ωB97X-D3(BJ) relaxations of a neutral species, with its vibrations, and its single points in four functionals and with spin–orbit coupling, and its ions at that structure, its Hartree–Fock orbitals and its dipole in small fields, in PySCF (4 atoms): 1,206 s on 4 vCPUs (AMD EPYC).", "ωB97X-D3(BJ) single points of a neutral and its cation, with the neutral's Hartree–Fock orbitals and G0W0 levels, in PySCF (4 atoms): 71 s on 4 vCPUs (AMD EPYC)."]}